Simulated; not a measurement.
{"formula": "Co2NiRh3", "space_group": "Cmmm", "property": "magnetocrystalline anisotropy and orbital moments", "method": {"name": "r²SCAN with spin–orbit coupling, in the projected form, by second variation, summed by tetrahedra, without the spins' canting", "program": "dft", "known_error": "On 20 ferromagnetic metals in our tests, given their measured structures and orders, it had the measured easy direction for 16 and the anisotropy constant within a factor of two for 10, but another order can reverse its sign. r²SCAN has no unique form for spins that can tilt. On 60 random magnets with small cells, in the DFT code but with smearing, older PAW data and coarser k-meshes, the spin–orbit part in its multicollinear form, which we trust less, differed from the projected form's by a median of 21%, and had the other sign for 6."}, "notes": ["The anisotropy field is 2K/M, the magnetic hardness is √(K/μ₀M²), and the bound on the energy product is for a coercivity as large as that field.", "The anisotropy is for 0 K, and includes the dipolar energy. We haven't tested the orbital moments against measurements.", "An element's sites are numbered as they come in the structure.", "The remaining notes are on the crystal's structure and ground state.", "r²SCAN puts the magnetic metals Cr, Fe and Co too low in energy beside many of their compounds, so one that has been made can seem unstable, most of all where that element is among its competing phases.", "r²SCAN can give a metal moments that are too large, or that the real one lacks, and can choose the wrong order."], "caution": "The crystal's structure or ground state is in some doubt; see the notes after the results.", "values": {"anisotropy_constant_MJ_per_m3": 1.47, "anisotropy_energy_meV_per_magnetic_atom": 0.23, "easy_axis": "c", "hard_axis": "b", "direction_is_clear_of_the_k_point_error": true, "anisotropy_field_T": 3.1, "magnetic_hardness_parameter": 1.13, "bound_on_the_energy_product_kJ_per_m3": 287, "spin_magnetisation_T": 1.2, "orbital_moments_μB": {"spins along c": {"Co1": 0.095, "Co2": 0.079, "Co3": 0.092, "Ni": 0.066, "Rh1": 0.059, "Rh2": 0.057}, "spins along a": {"Co1": 0.089, "Co2": 0.087, "Co3": 0.088, "Ni": 0.06, "Rh1": 0.071, "Rh2": 0.074}}}, "structure": {"cell": {"a": 3.774, "b": 11.286, "c": 7.103}, "sites": [["Co", "2a", 0, 0, 0], ["Co", "2d", 0, 0, 0.5], ["Co", "4i", 0, 0.334, 0], ["Ni", "4j", 0, 0.3324, 0.5], ["Rh", "4l", 0, 0.5, 0.2509], ["Rh", "8n", 0, 0.1667, 0.2504]], "relaxed_in": "r²SCAN", "starting_structure": "a calculated one from the Alexandria database"}, "ground_state": {"method": "r²SCAN", "program": "dft", "energy_above_hull_meV_per_atom": 42, "magnetic_order": "ferromagnetic"}, "notes_on_the_results": {"notes": ["Spin–orbit coupling is added to the collinear state by second variation. In r²SCAN the spin moments within atomic spheres are Co1 2.23, Co2 2.25, Co3 2.22, Ni 0.94, Rh1 0.93, Rh2 0.92 μB. The magnetic atoms are taken to be those of Co1, Co2, Co3 and Ni.", "The easiest direction is c. Spins along a cost 0.231 meV per magnetic atom more, and along b, the hardest, 0.269. The barrier between the first two is K = 1.47 MJ/m³, to within about 0.08 from the k-points and how they are summed.", "In meV per magnetic atom, the energy along a less that along c is made of +0.224 from spin–orbit coupling in second variation with smearing, +0.014 from removing the smearing and −0.006 from the dipolar fields between the atoms (without a sample's shape). Half the change in each element's spin–orbit energy is Co −0.197, Ni −0.068, Rh +0.480. That splits what two elements cause together equally between them, and would add up to the first part if second order were exact.", "Orbital moments are means over a site's atoms, projected on orthogonalised (Löwdin) atomic orbitals, in second variation, and positive where parallel to the atom's spin.", "The dipolar part is summed over the spin density of the run without spin–orbit coupling. It leaves out each atom's field on itself, taking an atom to be all the points that lie nearest to it.", "In its projected form, r²SCAN sees the spin density only along the direction that is being tested, so a tilt of the spins away from that direction has no exchange field. Symmetry lets the spins cant when they lie along some of these directions. The projected form leaves out the energy of that canting, which can exceed the whole anisotropy, and reverse its sign.", "The finest k-mesh has 8,100 points. The directions' energies are summed on it by tetrahedra, which have no smearing but converge more slowly with the k-mesh. The density, the spin and orbital moments and the elements' shares have a Gaussian smearing of 0.1 eV. The PAW data and the cutoff, of 561 eV, are the defaults of the DFT code.", "The remaining notes are on the crystal's structure and ground state.", "The ground state leaves out spin–orbit coupling, which is strong on Rh, and can change or remove the moments, and with them the order and any gap."]}, "run_times": {"this_property": ["r²SCAN single point (12 atoms, 300 k-points, spin-polarised): 43 s on 8 vCPUs (Intel Xeon).", "NumPy and SciPy, dipolar sum over the spin density: 6 s on 8 vCPUs (Intel Xeon).", "r²SCAN single point with force-theorem magnetic anisotropy, continued from the converged state, 2 runs (12 atoms, 300 k-points, spin-polarised): 6.2 min (2,400-point k-mesh for the non-self-consistent bands) and 15 min (8,100-point k-mesh for the non-self-consistent bands) on 8 vCPUs (Intel Xeon).", "Together these used 2.9 vCPU-hours."]}}